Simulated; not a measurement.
{"material": "amorphous Ni₅₀B₃₀Ta₂₀", "nominal_atomic_percent": {"B": 30.0, "Ni": 50.0, "Ta": 20.0}, "how_its_cells_were_made": "The learned potential PET-MAD-S 1.6 cooled 6 melts of about 100 atoms (starting temperature 3900 to 4200 K) at 110 to 120 K/ps, with its pressure corrected to DFT's, to 45% of their starting temperature, and then to 300 K in a few ps. VASP, in r²SCAN at one k-point, without spin, then relaxed each glass's atoms and volume at 0 K. So fast a quench leaves more disorder than a real glass has, and the composition may really crystallise or unmix.", "cells": 6, "density": {"method": "The volume that VASP's r²SCAN gave after the learned potential's quench.", "known_error": "Against 31 measured amorphous metals it was 3% high on average, and its root-mean-square error in a change was 9%.", "g_per_cm3": 10.8}, "resistivity": {"method": "Calculated by the Kubo–Greenwood formula, in r²SCAN without spin, by our plane-wave PAW DFT code, at 500 eV on a shifted 3×3×3 mesh. The formula's delta function is broadened to a half-width of 0.1 eV at 1/e of its height. The cells' conductivities are averaged over the axes and then over the cells. The structure is VASP's relaxed one, with no thermal motion, so the temperature enters only by the Fermi function. Spin–orbit coupling, localisation beyond the cell, and a real sample's impurities, voids and surfaces are left out.", "known_error": "It narrowly missed our bar on 93 measured amorphous metals with under 40% of Mn, Fe and Co. It was about 10% low on average, and the root-mean-square error of the logarithm was 26% (32% among films), against 53% for one constant. By a split made afterwards, the 71 that are based on transition metals give 21% against 28%, with 83% of clearly different pairs in the right order, where our bar is 85%. All ten that measure over 300 µΩ cm came out at 0.4 to 0.7 of that. Only one of the 93 held nitrogen, and none was a boride or phosphide of an early transition metal.", "numerical_tests": "In tests on other cells, a 4×4×4 mesh moved seven resistivities by −2 to +7%. In PBEsol, 200 atoms moved three glasses' by about 1%, and raised a better conductor's by 19%. Our own sum on VASP's matrix elements agreed within 3% in three cells, in r²SCAN and PBEsol.", "cautions": ["Some of these results are doubtful; see the notes after them."], "at_300_k_microohm_cm": 188.0, "its_standard_error_over_the_cells": 7.0, "by_cell_microohm_cm": {"1": 198.0, "2": 202.0, "3": 176.0, "4": 204.0, "5": 199.0, "6": 160.0}, "at_other_broadenings_microohm_cm": {"0.05 eV": 194.0, "0.2 eV": 181.0, "0.4 eV": 175.0}, "notes_on_the_results": {"cautions": ["In cells 1, 2, 4 and 5, the program found no broadening at which the conductivity is level at 300 K.", "Among the checked alloys that were calculated at 100 to 200 µΩ cm, one constant did as well as this method (22%), so a small difference from another such alloy may not be real."]}}, "thermal_conductivity": {"method": "The electrons' part is from the same Kubo–Greenwood sums, in r²SCAN without spin, by our plane-wave PAW DFT code. The vibrations' part is by the harmonic theory of Allen and Feldman, in r²SCAN without spin, by our plane-wave PAW DFT code. That relaxed the atoms of cells 1 and 2 again, and found the force constants by perturbation theory, at 500 eV and Γ with the levels smeared by 0.2 eV. They were interpolated to 4×4×4 wavevectors, and the theory's delta function was given a standard deviation of 0.73 to 0.74 meV. The structure is frozen at every temperature. Anharmonicity and the long free paths of sound waves are left out.", "known_error": "It failed our check on 17 totals from laboratories, with a root-mean-square error of the logarithm of 44%, against 42% for a guess from one resistivity for all. Without one paper's three Fe–Sn films, whose values are indirect, those are 27 and 39%. By a split made afterwards, the seven non-magnetic ones, all bulk glasses of Zr or Pd, give 9 and 15%, but are too few to judge by. The electrons' part has the resistivity's error. In five non-magnetic glasses the vibrations' part was 0.4 to 0.8 of what the measured total leaves after the Wiedemann–Franz law. Only room temperature was compared.", "total_at_300_k_w_per_m_k": 4.43, "electrons_part_at_300_k_w_per_m_k": 3.86, "their_lorenz_number_v2_per_k2": 2.43e-08, "vibrations_part_at_300_k_w_per_m_k": 0.57, "total_by_temperature_w_per_m_k": {"100 K": 1.73, "150 K": 2.45, "200 K": 3.13, "250 K": 3.78, "300 K": 4.43, "400 K": 5.74, "500 K": 7.06, "600 K": 8.4}}, "thermopower": {"method": "The same Kubo–Greenwood sums, in r²SCAN without spin, by our plane-wave PAW DFT code.", "known_error": "It isn't converged in the mesh or the broadening, and halving or doubling that flipped its sign in about a third of 270 alloys. In three papers' nine glasses, eight of them based on Ca or Ga, its sign was right, and its root-mean-square error was 4 µV/K, against 6 for guessing zero. It didn't follow their changes with composition.", "at_300_k_microvolt_per_k": 0.5, "its_standard_error_over_the_cells": 1.0, "at_other_broadenings_microvolt_per_k": {"0.05 eV": -6.0, "0.2 eV": 1.5}}, "density_of_states": {"method": "Our sums over the same levels, in r²SCAN without spin, by our plane-wave PAW DFT code, each broadened by exp(−x²/s²) with s = 0.15 eV, and counting both spins.", "known_error": "It wasn't checked against measurements. A measured Sommerfeld coefficient is larger than the bare one, by the electrons' coupling to vibrations and spins.", "at_the_fermi_level_per_ev_and_atom": 0.55, "bare_sommerfeld_coefficient_mj_per_k2_and_mole_of_atoms": 1.3, "by_depth_below_the_fermi_level_per_ev_and_atom": {"0.5 eV": 0.72, "1 eV": 1.03, "1.5 eV": 1.41, "2 eV": 1.41, "2.5 eV": 1.38, "3 eV": 1.45, "3.5 eV": 1.32, "4 eV": 1.02, "4.5 eV": 0.76, "5 eV": 0.54, "5.5 eV": 0.42, "6 eV": 0.34, "6.5 eV": 0.28, "7 eV": 0.22, "7.5 eV": 0.13, "8 eV": 0.15}}, "thermodynamics": {"method": "Our harmonic sums over the modes of cells 1 and 2, in r²SCAN without spin, by our plane-wave PAW DFT code, at constant volume and with no part for electrons or spins.", "known_error": "They weren't checked against measurements. They leave out anharmonicity, expansion, the glass transition and the configurational entropy.", "heat_capacity_j_per_g_k": {"100 K": 0.159, "150 K": 0.218, "200 K": 0.258, "250 K": 0.284, "300 K": 0.302, "400 K": 0.325, "500 K": 0.337, "600 K": 0.344}, "vibrational_entropy_at_300_k_j_per_k_and_mole_of_atoms": 25.1, "zero_point_energy_mev_per_atom": 52.8}, "run_times": ["r²SCAN ground state and Kubo–Greenwood sums in our DFT code, 6 runs (100 atoms): 155 to 184 s each on 16 vCPUs (AMD EPYC).", "r²SCAN relaxation, perturbation theory and Allen–Feldman sums in our DFT code, 2 runs (100 atoms): 483 to 491 s each on 16 vCPUs (AMD EPYC)."]}